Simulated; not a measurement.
{"formula": "SrCr2P2", "space_group": "I4/mmm", "property": "altermagnetism and spin splitting", "method": {"name": "r²SCAN", "program": "dft", "known_error": "Its classing of a given order agreed with a second analysis for all 137 antiferromagnets in our tests, so it is as sure as the calculated order and structure."}, "notes": ["These values belong to the calculated collinear order, which may well not be the real one, and another order would have others.", "In the calculated order, spins are opposed in all of the Cr–Cr pairs at 2.80 Å and in none at 3.96 Å. The real crystal's pattern can be another.", "The remaining notes are on the crystal's structure and ground state.", "r²SCAN can give a metal moments that are too large, or that the real one lacks, and can choose the wrong order.", "r²SCAN's large moments on Cr made several metals' volumes over 5% too large in our tests."], "values": {"is_altermagnet": false, "largest_spin_moment_within_a_sphere_μB": 2.73}, "structure": {"cell": {"a": 3.957, "c": 12.054}, "sites": [["Sr", "2a", 0, 0, 0], ["Cr", "4d", 0, 0.5, 0.25], ["P", "4e", 0, 0, 0.3611]], "relaxed_in": "r²SCAN", "starting_structure": "a calculated one, made by putting other elements into a structure from the Materials Project or the Crystallography Open Database and relaxing it with the learned potential PET-OMat"}, "ground_state": {"method": "r²SCAN", "program": "dft", "energy_above_hull_meV_per_atom": 0, "magnetic_order": "antiferromagnetic"}, "notes_on_the_results": {"notes": ["It isn't an altermagnet, since a translation takes one spin's atoms to the other's, which makes the two spins' bands the same at every k-point. None of the orders that were searched is one."]}}